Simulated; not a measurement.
{"formula": "Ca2NiSi", "space_group": "R3m", "property": "relaxed structure and formation energy", "method": {"name": "r²SCAN+rVV10", "program": "dft", "known_error": "On layered crystals in our tests, it missed measured formation enthalpies by 0.08 eV per atom and volumes by 1.9% on average. Its competing phases and elements may have used one too. Put on one zero, their energies agreed within 0.13 meV per atom in nine of ten, but about one magnetic run in fifty ended in another state."}, "notes": ["A learned potential took the relaxation's first steps, and DFT finished it. No distortion of lower symmetry was looked for, except any that an order of spins or orbitals brings, so the crystal may be unstable against one.", "The hull is built from a list of measured and predicted phases of these elements, in the same method. Most of those were relaxed by a learned potential and then loosely by DFT, which in a few left the potential's cell as it was.", "In our tests the cohesive energies of 22 transition metals missed by 0.4 eV per atom on average, and a compound carries its elements' errors in proportion.", "The states at the Fermi level are averaged over about 0.1 eV.", "A label such as Ca1 counts that element's sites, in the structure's order.", "The formation energy is relative to fcc Ca, ferromagnetic fcc Ni and diamond Si.", "Our list of phases has no other structure of this formula, so none was compared."], "structure": {"cell": {"a": 3.99, "c": 22.659}, "sites": [["Ca", "3a", 0, 0, 0], ["Ca", "3a", 0, 0, 0.1709], ["Ni", "3a", 0, 0, 0.4185], ["Si", "3a", 0, 0, 0.7522]], "relaxed_in": "r²SCAN+rVV10", "before_relaxation": {"source": "a calculated one from the Alexandria database", "space_group": "R3m", "cell": {"a": 4.046, "c": 22.501}, "sites": [["Ca", "3a", 0, 0, 0], ["Ca", "3a", 0, 0, 0.1688], ["Ni", "3a", 0, 0, 0.4174], ["Si", "3a", 0, 0, 0.7512]]}}, "values": {"formation_energy_eV_per_atom": -0.449, "energy_above_hull_meV_per_atom": 29, "cohesive_energy_eV_per_atom": 3.99, "band_gap_eV": 0.0, "states_at_fermi_level_per_eV_per_atom": 0.64, "unenhanced_sommerfeld_coefficient_mJ_per_K2_per_mol_of_atoms": 1.5, "density_g_per_cm3": 2.66, "volume_Å3_per_atom": 26.03, "magnetic_order": "none", "dimensions_of_bonding": 2, "is_polar": true, "nearest_neighbours_Å": {"Ni–Si": 2.3, "Ca–Ni": 3.01, "Ca–Si": 3.01}, "neighbours": {"Ca1": "3 Ni at 3.01 Å and 3 Si at 3.01 Å", "Ca2": "3 Si at 3.01 Å and 3 Ni at 3.01 Å", "Ni": "3 Si at 2.30 Å and 6 Ca at 3.01 Å", "Si": "3 Ni at 2.30 Å and 6 Ca at 3.01 Å"}, "shortest_distances_of_other_pairs_Å": {"Ca–Ca": 3.87, "Ni–Ni": 3.99, "Si–Si": 3.99}, "lowest_mixture_of_other_formulas": [{"formula": "Ca3Ni3Si2", "space_group": "Pnma", "share_of_atoms": 0.571, "formation_energy_eV_per_atom": -0.506, "structure_is_from": "the Materials Project"}, {"formula": "Ca2Si", "space_group": "Pnma", "share_of_atoms": 0.268, "formation_energy_eV_per_atom": -0.555, "structure_is_from": "the Materials Project"}, {"formula": "Ca6Ni2Si", "space_group": "P-3m1", "share_of_atoms": 0.161, "formation_energy_eV_per_atom": -0.25, "structure_is_from": "our own calculations"}], "energy_above_that_mixture_meV_per_atom": 29}, "notes_on_the_results": {"notes": ["The strongest bonds, judged by their lengths, form layers, and the shortest contact between those is Ca–Ca at 4.34 Å.", "The relaxed crystal is itself among the listed phases, one from Alexandria.", "No lower state came from starting with parallel or opposed spins."]}, "run_times": {"relaxation_and_ground_state": ["The learned potential PET-OMat, first guess at the structure, which DFT may not use (4 atoms): 7 s on 4 vCPUs (AMD EPYC).", "r²SCAN+rVV10 single point, 5 runs: from 4 s (4 atoms, 392 k-points, light settings) to 36 s (4 atoms, 392 k-points, spin-polarised, light settings) on 4 vCPUs, summing to 74 s.", "r²SCAN+rVV10 single point, 3 runs (spin-polarised, light settings): from 4 s (4 atoms, 392 k-points) to 13 s (8 atoms, 196 k-points) on 16 vCPUs (AMD EPYC), summing to 25 s.", "r²SCAN+rVV10 relaxation (4 atoms, 432 k-points, 7 steps): 12 s on 4 vCPUs (Intel Xeon 6975P-C).", "r²SCAN+rVV10 relaxation (4 atoms, 2,646 k-points, 5 steps): 14 s on 16 vCPUs (AMD EPYC).", "r²SCAN+rVV10 single point with band energies (4 atoms, 500 k-points, bands at 276 k-points): 20 s on 4 vCPUs (Intel Xeon 6975P-C).", "Together these used 18 vCPU-minutes."]}}